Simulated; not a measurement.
{"formula": "MgRh3Ir2", "space_group": "C2/m", "property": "plasma frequency and Fermi velocity", "method": {"name": "r²SCAN", "program": "The DFT code and BoltzTraP2 26.3.1", "known_error": "In our tests on 28 metals, its plasma frequencies missed the measured ones by 13% in the median and were mostly too high, most of all in the magnets Fe and FeSn, at 1.7 and 2.6 times the measured."}, "notes": ["BoltzTraP2 interpolated the bands from 1782 irreducible k-points. The sums over the Fermi surface are at 300 K, without spin–orbit coupling. The plasma frequency is Drude's, unscreened. All electrons are taken to have one mean free path λ, which isn't calculated. Correlations that make electrons heavier are left out."], "values": {"plasma_frequency_eV": 5.09, "rms_fermi_velocity_1e5_m_per_s": 3.9, "resistivity_times_mean_free_path_1e-16_ohm_m2": 8.71, "lowest_plasma_frequency_eV": 2.99, "highest_plasma_frequency_eV": 6.49, "resistivity_times_mean_free_path_along_best_axis_1e-16_ohm_m2": 5.66, "resistivity_times_mean_free_path_along_worst_axis_1e-16_ohm_m2": 16.4}, "structure": {"cell": {"a": 13.345, "b": 2.733, "c": 4.684, "beta": 95.77}, "sites": [["Mg", "2a", 0, 0, 0], ["Rh", "2d", 0, 0.5, 0.5], ["Rh", "4i", 0.3307, 0, 0.1114], ["Ir", "4i", 0.1663, 0, 0.3959]], "relaxed_in": "r²SCAN", "starting_structure": "a calculated one from the Alexandria database"}, "ground_state": {"method": "r²SCAN", "program": "dft", "energy_above_hull_meV_per_atom": 58, "magnetic_order": "none"}, "notes_on_the_results": {"notes": ["The plasma frequency is 6.49 eV along b, 5.17 along c and 2.99 normal to the bc plane, with a root mean square of 5.09. On their own k-mesh, these sums have 0.92 states per eV and atom at the Fermi level.", "The resistivity times λ is 5.66 × 10⁻¹⁶ Ω m² along b, 9.38 at 2° from c and 16.4 at 2° from the normal to the bc plane, with a harmonic mean of 8.71."]}, "run_times": {"this_property": ["r²SCAN single point with band energies (6 atoms, 540 k-points, bands at 262 k-points): 18 s on 4 vCPUs (AMD EPYC).", "r²SCAN single point with band energies, 5 runs (6 atoms, 540 k-points): from 9 s (bands at 663 k-points) to 13 s (bands at 891 k-points) on 16 vCPUs (AMD EPYC), summing to 51 s.", "BoltzTraP2, band interpolation and Boltzmann transport, 3 runs (6 atoms, 11 bands): from 6 s (262 irreducible k-points) to 21 s (1,782 irreducible k-points) on 4 vCPUs (AMD EPYC), summing to 36 s.", "Together these used 17 vCPU-minutes."]}}